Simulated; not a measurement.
{"material": "amorphous SiO₂/largely crystalline HfO₂ with an oxide layer of 75% Dy and 25% Nb", "family": "dipole layers between amorphous silica and largely crystalline hafnia", "design": {"dopant": "Dy", "codopant": "Nb", "share": 25}, "added_cations_1e14_per_cm2": {"Dy": 5.44, "Nb": 1.81}, "method": "Learned potentials made this structure. NEP89 quenched the two films, and PET-MAD relaxed them, and then, with every mass set to 25 u, melted the middle of the stack at 5000 K, held it at 3200 K for 4.5 ps, cooled it to 1400 K in 9 ps and then to 100 K, and relaxed it. r²SCAN in our DFT code at 500 eV (PAW, Γ point, dipole correction) then relaxed it for up to 12 steps, towards 0.12 eV/Å. Atoms tagged 0 stayed where the potentials put them, and those tagged 2 moved as one body. The undoped stacks' and crystalline oxides' values were calculated beforehand in our DFT code, with the same PAW files. A threshold shift is the vacuum step of a blank, which is the same stack with a layer of HfO₂, less this stack's. The learned potential is poor for open 4f shells, so it melted Y in place of Dy, and only the DFT relaxation tells the two apart. There Dy is trivalent, with its 4f electrons held in the core, so their levels are left out of the gap.", "check_against_measurements": "This method missed its check: for six elements, differences between mean shifts were 0.32 V off, where 0.25 was allowed and predicting no change gives 0.44. That supports a large change's direction, and not its size. The other quantities are unchecked. Measured with Dy alone, in other stacks: about −0.25 V from a 1 nm cap, of which an unknown share reached the interface (Van Elshocht et al., Journal of Vacuum Science and Technology B 27, 209, 2009). No measured shift was compared for Nb.", "limits": "There is no silicon channel, gate metal or fixed charge, and the layer was put at the interface by hand. The potentials have no explicit long-range electrostatics. PET-MAD's energies favour large dipoles more than r²SCAN's do, so it probably exaggerates differences between layers. The slab's free faces can set its gap. The melt's height is fixed by an assumed volume for each oxide, which the added thickness mostly repeats.", "note": "This is one small glass. Its step scatters from glass to glass by 0.6 to 1.2 V, depending on the layer, so only the mean of many is a prediction. A state's shares are as our DFT code divides it among the atoms, and another division would give other shares.", "caution": "Some of these results are doubtful; see the notes after them.", "zero_of_the_shifts": "The blank only adds HfO₂ to HfO₂, which should shift nothing, yet its vacuum step lies 0.26 ± 0.05 V from that of the stack with no layer, for an unknown cause. So the zero of these shifts is unsure by about that much, and those from the blank were mostly more negative than the measured ones.", "threshold_shift_of_all_cells_V": {"mean": -0.32, "standard_error": 0.066, "cells": 128, "mean_from_the_stack_with_no_layer": -0.056}, "r2SCAN": {"vacuum_step_hafnia_less_silica_eV": 0.51, "slab_gap_eV": 3.272, "highest_filled_state_shares": {"O": 0.93, "Si": 0.0, "Hf": 0.06, "Dy": 0.0, "Nb": 0.0}, "lowest_empty_state_shares": {"O": 0.32, "Si": 0.0, "Hf": 0.07, "Dy": 0.01, "Nb": 0.59}, "threshold_shift_V": -2.01, "largest_force_left_eV_per_angstrom": 0.092, "dopants": {"Dy": {"effective_coordination_number": 5.31, "oxygen_bond_angstrom": 2.26, "share_of_its_oxygens_on_Si": 0.38, "share_of_its_oxygens_on_Hf": 0.69}, "Nb": {"effective_coordination_number": 5.02, "oxygen_bond_angstrom": 1.94, "share_of_its_oxygens_on_Si": 0.1, "share_of_its_oxygens_on_Hf": 0.9}}, "Si_O_Si_bridges": 40, "oxygens_on_one_Si": 15, "O_O_bonds": 0}, "structure_from_the_learned_potentials": {"cell_angstrom": [10.5, 10.5, 29.0], "elements": "O Si O O O O Si O O O Si O O O Si O O Si O Si O Si O O O Si O Si Si O Si Si O O O O Si O O O O O Si O O O O O Si Si Si Si O O O O O O O O Si O O Si Si Si O O Si O Si O O Hf O Hf Hf Hf Hf O Hf O Hf Hf O O Hf O Hf O Hf O Hf O O Hf O O O Hf O Hf O O O O O O O O O O Hf O O O O O O O O O O O Hf Hf Hf O Hf O O Hf O O O O Hf O Hf O Hf O O O Dy O O O O Dy O Nb O O Nb O Dy O Dy Dy O O O O Dy O", "tags": "0101000010011010010001010111010000100011110111101101010110111110100100111122112212211212121122221111122122211221212221111222122111121211122221211111111111111111111111", "positions_angstrom": [[2.121, 7.28, 5.06], [5.669, 9.731, 9.102], [10.264, 1.556, 7.795], [6.863, 6.953, 15.988], [2.691, 8.242, 7.549], [8.355, 8.876, 6.614], [4.831, 10.38, 5.943], [0.05, 10.174, 5.834], [6.93, 3.977, 9.749], [6.27, 8.581, 8.182], [0.687, 0.964, 6.571], [3.426, 0.15, 12.286], [1.629, 2.982, 9.707], [10.127, 7.461, 5.431], [0.241, 0.838, 15.953], [0.096, 8.623, 7.846], [5.405, 4.219, 6.209], [5.553, 4.811, 9.89], [1.073, 3.748, 7.399], [0.381, 2.865, 8.554], [3.674, 9.359, 5.365], [8.413, 3.581, 10.389], [3.021, 3.514, 5.536], [9.325, 9.29, 13.04], [0.8, 4.905, 5.076], [2.076, 4.214, 13.538], [6.674, 5.377, 13.545], [3.674, 6.708, 14.243], [0.868, 6.426, 5.643], [4.226, 3.867, 10.168], [1.425, 3.586, 5.824], [3.498, 0.993, 8.166], [4.831, 1.484, 5.469], [4.603, 10.494, 7.536], [6.388, 0.591, 9.479], [6.742, 6.724, 6.452], [9.913, 8.779, 6.384], [4.023, 2.496, 7.768], [3.227, 0.414, 9.659], [2.604, 3.337, 12.185], [4.858, 7.28, 13.257], [8.819, 4.592, 11.538], [6.857, 8.356, 6.696], [2.557, 8.414, 11.349], [0.577, 6.94, 12.172], [9.576, 3.547, 9.22], [5.672, 5.921, 11.085], [1.055, 6.288, 7.262], [1.712, 6.97, 11.062], [6.13, 6.515, 12.54], [1.317, 7.613, 8.152], [7.755, 9.146, 12.867], [0.813, 2.128, 5.421], [1.228, 10.271, 15.178], [2.126, 0.716, 7.314], [5.804, 1.802, 11.887], [7.276, 10.098, 11.633], [6.137, 9.443, 5.7], [6.844, 9.411, 14.176], [1.08, 7.358, 9.661], [3.445, 9.794, 10.961], [2.331, 5.504, 10.716], [0.485, 4.324, 13.7], [5.452, 5.758, 6.823], [6.929, 1.064, 11.048], [3.242, 7.932, 6.031], [4.287, 6.706, 6.216], [4.774, 9.088, 10.251], [4.372, 2.923, 6.225], [5.309, 5.519, 8.429], [2.656, 3.912, 10.615], [7.413, 7.547, 12.396], [4.212, 9.936, 20.252], [6.215, 8.919, 16.0], [2.583, 3.36, 21.919], [4.333, 4.774, 22.405], [2.598, 5.61, 19.548], [7.77, 6.666, 17.86], [4.333, 10.021, 22.418], [6.087, 5.886, 22.125], [7.771, 0.233, 18.488], [9.582, 3.356, 21.923], [0.833, 4.772, 22.405], [2.649, 8.754, 19.804], [0.936, 9.8, 20.356], [2.583, 0.634, 22.122], [0.331, 0.43, 18.734], [4.332, 8.647, 23.89], [3.083, 4.556, 16.626], [7.829, 3.399, 23.878], [9.844, 3.384, 19.716], [4.418, 5.751, 15.379], [9.584, 2.105, 23.507], [2.582, 8.608, 21.935], [4.329, 3.402, 23.876], [0.834, 10.02, 22.418], [5.944, 2.907, 15.116], [9.767, 6.883, 17.968], [2.651, 7.811, 14.813], [9.841, 7.878, 19.914], [7.297, 10.059, 20.228], [7.835, 4.772, 22.408], [0.832, 6.206, 23.936], [1.023, 1.996, 19.818], [4.334, 0.963, 23.935], [6.08, 3.362, 21.921], [6.08, 8.609, 21.935], [4.312, 4.376, 20.186], [1.85, 9.334, 17.94], [0.834, 0.962, 23.937], [0.836, 3.4, 23.876], [7.051, 8.71, 17.856], [2.583, 7.353, 23.514], [6.019, 6.175, 18.843], [7.838, 6.206, 23.939], [9.583, 0.629, 22.128], [6.085, 0.634, 22.125], [9.423, 9.46, 18.889], [6.442, 2.139, 18.456], [9.137, 1.54, 19.211], [7.382, 4.716, 17.358], [9.584, 5.884, 22.121], [9.581, 8.605, 21.934], [4.333, 6.207, 23.934], [6.219, 4.22, 19.099], [7.832, 10.019, 22.421], [6.083, 2.11, 23.506], [9.569, 0.248, 16.864], [2.986, 10.414, 16.528], [7.994, 4.287, 20.095], [1.12, 5.049, 16.107], [2.584, 2.11, 23.504], [3.868, 7.198, 19.94], [2.582, 5.886, 22.12], [0.816, 4.689, 20.295], [3.902, 1.269, 17.817], [6.422, 4.898, 15.541], [7.833, 0.961, 23.94], [9.585, 7.352, 23.514], [0.833, 8.647, 23.89], [6.085, 7.355, 23.516], [2.758, 6.268, 17.627], [7.828, 8.646, 23.892], [2.539, 3.836, 18.39], [4.31, 1.895, 13.357], [10.33, 7.301, 14.817], [2.797, 5.662, 13.349], [1.352, 1.311, 17.092], [2.86, 3.426, 14.741], [0.971, 7.284, 16.616], [4.98, 3.88, 17.217], [10.149, 3.888, 15.817], [10.273, 2.115, 15.094], [1.257, 7.186, 19.809], [5.44, 1.908, 16.729], [9.898, 3.633, 17.623], [9.345, 5.85, 13.193], [4.27, 0.919, 15.32], [0.8, 8.7, 13.556], [5.916, 8.197, 19.837], [8.225, 1.997, 10.807], [8.013, 7.215, 19.908], [4.386, 9.006, 16.658], [6.629, 0.399, 16.662], [3.128, 2.326, 19.839], [8.644, 4.691, 15.113]]}, "structure_after_r2SCAN": {"cell_angstrom": [10.5, 10.5, 29.0], "elements": "O Si O O O O Si O O O Si O O O Si O O Si O Si O Si O O O Si O Si Si O Si Si O O O O Si O O O O O Si O O O O O Si Si Si Si O O O O O O O O Si O O Si Si Si O O Si O Si O O Hf O Hf Hf Hf Hf O Hf O Hf Hf O O Hf O Hf O Hf O Hf O O Hf O O O Hf O Hf O O O O O O O O O O Hf O O O O O O O O O O O Hf Hf Hf O Hf O O Hf O O O O Hf O Hf O Hf O O O Dy O O O O Dy O Nb O O Nb O Dy O Dy Dy O O O O Dy O", "tags": "0101000010011010010001010111010000100011110111101101010110111110100100111122112212211212121122221111122122211221212221111222122111121211122221211111111111111111111111", "positions_angstrom": [[2.121, 7.28, 5.06], [5.699, 9.75, 9.082], [10.264, 1.556, 7.795], [7.143, 6.698, 15.806], [2.691, 8.242, 7.549], [8.355, 8.876, 6.614], [4.831, 10.38, 5.943], [0.05, 10.174, 5.834], [6.98, 3.926, 9.672], [6.27, 8.581, 8.182], [0.687, 0.964, 6.571], [3.48, 0.08, 12.269], [1.664, 2.917, 9.648], [10.127, 7.461, 5.431], [0.56, 0.674, 15.784], [0.096, 8.623, 7.846], [5.405, 4.219, 6.209], [5.601, 4.742, 9.844], [1.073, 3.748, 7.399], [0.381, 2.865, 8.554], [3.674, 9.359, 5.365], [8.454, 3.556, 10.335], [3.021, 3.514, 5.536], [9.541, 9.061, 12.802], [0.8, 4.905, 5.076], [2.235, 4.102, 13.418], [6.864, 5.25, 13.414], [3.879, 6.53, 14.17], [0.868, 6.426, 5.643], [4.307, 3.757, 10.09], [1.425, 3.586, 5.824], [3.498, 0.993, 8.166], [4.831, 1.484, 5.469], [4.603, 10.494, 7.536], [6.474, 0.584, 9.394], [6.742, 6.724, 6.452], [9.913, 8.779, 6.384], [4.023, 2.496, 7.768], [3.252, 0.374, 9.644], [2.678, 3.241, 12.05], [5.058, 7.185, 13.232], [8.869, 4.546, 11.483], [6.857, 8.356, 6.696], [2.657, 8.326, 11.286], [0.754, 6.745, 12.14], [9.603, 3.607, 9.16], [5.713, 5.831, 11.04], [1.055, 6.288, 7.262], [1.823, 6.874, 10.99], [6.285, 6.404, 12.458], [1.317, 7.613, 8.152], [7.964, 8.998, 12.66], [0.813, 2.128, 5.421], [1.532, 10.124, 14.974], [2.126, 0.716, 7.314], [5.953, 1.677, 11.804], [7.494, 10.001, 11.454], [6.137, 9.443, 5.7], [7.113, 9.258, 13.998], [1.092, 7.344, 9.658], [3.499, 9.741, 10.946], [2.453, 5.443, 10.532], [0.65, 4.237, 13.579], [5.452, 5.758, 6.823], [7.085, 0.986, 10.953], [3.242, 7.932, 6.031], [4.287, 6.706, 6.216], [4.857, 9.097, 10.255], [4.372, 2.923, 6.225], [5.309, 5.519, 8.429], [2.736, 3.84, 10.517], [7.551, 7.425, 12.199], [4.497, 9.67, 20.044], [6.52, 8.664, 15.806], [2.891, 3.05, 21.72], [4.641, 4.464, 22.206], [2.897, 5.314, 19.4], [8.054, 6.396, 17.686], [4.641, 9.711, 22.219], [6.395, 5.576, 21.925], [8.077, -0.044, 18.29], [9.89, 3.046, 21.724], [1.141, 4.461, 22.206], [2.956, 8.46, 19.615], [1.224, 9.498, 20.152], [2.89, 0.324, 21.923], [0.64, 0.156, 18.542], [4.64, 8.337, 23.691], [3.331, 4.293, 16.49], [8.137, 3.089, 23.678], [10.144, 3.088, 19.54], [4.635, 5.527, 15.242], [9.892, 1.795, 23.308], [2.89, 8.298, 21.736], [4.637, 3.092, 23.676], [1.142, 9.71, 22.219], [6.175, 2.672, 14.91], [10.043, 6.56, 17.819], [2.816, 7.589, 14.748], [10.138, 7.612, 19.719], [7.622, 9.782, 20.025], [8.143, 4.462, 22.209], [1.14, 5.896, 23.736], [1.329, 1.704, 19.636], [4.641, 0.653, 23.736], [6.388, 3.052, 21.722], [6.388, 8.299, 21.736], [4.616, 4.066, 20.001], [2.159, 9.064, 17.737], [1.142, 0.652, 23.738], [1.144, 3.09, 23.676], [7.349, 8.451, 17.66], [2.891, 7.043, 23.315], [6.319, 5.89, 18.68], [8.146, 5.896, 23.739], [9.891, 0.319, 21.928], [6.393, 0.324, 21.925], [9.74, 9.17, 18.638], [6.744, 1.889, 18.25], [9.442, 1.259, 19.02], [7.645, 4.445, 17.179], [9.892, 5.574, 21.921], [9.889, 8.295, 21.734], [4.641, 5.897, 23.735], [6.513, 3.94, 18.937], [8.14, 9.709, 22.221], [6.391, 1.8, 23.306], [9.877, 0.054, 16.656], [3.277, 10.149, 16.319], [8.3, 4.013, 19.906], [1.374, 4.849, 15.964], [2.892, 1.8, 23.305], [4.174, 6.914, 19.759], [2.89, 5.576, 21.92], [1.117, 4.394, 20.106], [4.217, 0.978, 17.621], [6.642, 4.659, 15.4], [8.141, 0.65, 23.741], [9.892, 7.042, 23.315], [1.141, 8.337, 23.691], [6.393, 7.045, 23.317], [3.055, 5.99, 17.488], [8.136, 8.336, 23.692], [2.835, 3.542, 18.234], [4.456, 1.8, 13.284], [10.492, 7.168, 14.779], [3.028, 5.512, 13.21], [1.674, 1.084, 16.931], [3.037, 3.254, 14.571], [1.251, 7.05, 16.545], [5.247, 3.625, 17.019], [10.382, 3.71, 15.656], [10.605, 1.958, 14.925], [1.552, 6.902, 19.589], [5.737, 1.649, 16.546], [10.168, 3.384, 17.448], [9.462, 5.754, 13.154], [4.527, 0.703, 15.133], [0.976, 8.516, 13.497], [6.218, 7.923, 19.64], [8.348, 1.956, 10.701], [8.305, 6.965, 19.715], [4.689, 8.746, 16.407], [6.928, 0.147, 16.455], [3.439, 2.005, 19.668], [8.845, 4.477, 14.952]]}, "notes_on_the_results": {"known_limit": "Where our DFT code holds a lanthanide's 4f shell in the core, it uses pslibrary's PAW files with an added f projector. That projector was set by agreement with VASP, so a repeat in VASP isn't wholly independent. "}, "run_times": ["melt and quench of 2 cells with the learned potential PET-MAD, 64 runs (166 atoms): 2,020 to 5,031 s each on 4 vCPUs (AMD EPYC, Intel Xeon).", "r²SCAN relaxation in our DFT code, 128 runs (166 atoms): 117 to 952 s each on 16 vCPUs (AMD EPYC, Intel Xeon).", "HSE06 single point in our DFT code, 4 runs (166 atoms): 514 to 1,185 s each on 16 vCPUs (AMD EPYC, Intel Xeon)."]}